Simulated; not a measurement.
{"formula": "VFeRh2", "space_group": "P4/mmm", "property": "relaxed structure and formation energy", "method": {"name": "r²SCAN", "program": "dft", "known_error": "On magnetic metals in our tests, it missed measured formation enthalpies by 0.08 eV per atom and volumes by 2% on average. Its competing phases and elements may have used any of our builds. Put on one zero, their energies agreed within 0.13 meV per atom in nine of ten, but about one magnetic run in fifty ended in another state."}, "notes": ["A learned potential took the relaxation's first steps, and DFT finished it. No distortion of lower symmetry was looked for, except any that an order of spins or orbitals brings, so the crystal may be unstable against one.", "The hull is built from a list of measured and predicted phases of these elements, in the same method. Most of those were relaxed by a learned potential and then loosely by DFT, which in a few left the potential's cell as it was.", "In our tests the cohesive energies of 22 transition metals missed by 0.4 eV per atom on average, and a compound carries its elements' errors in proportion.", "The states at the Fermi level are averaged over about 0.1 eV.", "The formation energy is relative to bcc V, ferromagnetic bcc Fe and fcc Rh.", "Our list of phases has no other structure of this formula, so none was compared.", "r²SCAN puts the magnetic metals Cr, Fe and Co too low in energy beside many of their compounds, so one that has been made can seem unstable, most of all where that element is among its competing phases. In our tests, the formation energies of CoSb, Co₂P, Zr₂Co, HfCo₂, FeGe, FeSi and Cr₃Si lay about 0.1 to 0.2 eV per atom above measured ones, but those of Pt's alloys with Cr or Fe (CrPt₃, FePt, FePt₃ and Fe₃Pt) lay about as far below.", "r²SCAN can give a metal moments that are too large, or that the real one lacks, and can choose the wrong order."], "structure": {"cell": {"a": 3.86, "c": 3.574}, "sites": [["V", "1a", 0, 0, 0], ["Fe", "1c", 0.5, 0.5, 0], ["Rh", "2e", 0, 0.5, 0.5]], "relaxed_in": "r²SCAN", "before_relaxation": {"source": "a calculated one from the Alexandria database", "space_group": "P4/mmm", "cell": {"a": 3.823, "c": 3.639}, "sites": [["V", "1a", 0, 0, 0], ["Fe", "1c", 0.5, 0.5, 0], ["Rh", "2e", 0, 0.5, 0.5]]}}, "values": {"formation_energy_eV_per_atom": -0.346, "energy_above_hull_meV_per_atom": 0, "cohesive_energy_eV_per_atom": 5.4, "band_gap_eV": 0.0, "states_at_fermi_level_per_eV_per_atom": 0.72, "unenhanced_sommerfeld_coefficient_mJ_per_K2_per_mol_of_atoms": 1.7, "density_g_per_cm3": 9.75, "volume_Å3_per_atom": 13.31, "magnetic_order": "ferrimagnetic", "kind_of_order_is_decided_in_this_method": true, "net_moment_μB_per_formula_unit": 2.38, "dimensions_of_bonding": 3, "is_polar": false, "nearest_neighbours_Å": {"Fe–Rh": 2.63, "V–Rh": 2.63}, "neighbours": {"V": "8 Rh at 2.63 Å and 4 Fe at 2.73 Å [cuboctahedron]", "Fe": "8 Rh at 2.63 Å and 4 V at 2.73 Å [cuboctahedron]", "Rh": "4 V at 2.63 Å, 4 Fe at 2.63 Å and 4 Rh at 2.73 Å [cuboctahedron]"}, "shortest_distances_of_other_pairs_Å": {"V–V": 3.57, "Fe–Fe": 3.57}, "lowest_mixture_of_other_formulas": [{"formula": "Fe5Rh3", "space_group": "Cmmm", "share_of_atoms": 0.4, "formation_energy_eV_per_atom": -0.212, "structure_is_from": "Alexandria"}, {"formula": "VRh", "space_group": "Cmmm", "share_of_atoms": 0.4, "formation_energy_eV_per_atom": -0.442, "structure_is_from": "the Materials Project"}, {"formula": "VRh3", "space_group": "P6_3/mmc", "share_of_atoms": 0.2, "formation_energy_eV_per_atom": -0.424, "structure_is_from": "the Materials Project"}], "energy_above_that_mixture_meV_per_atom": 0}, "notes_on_the_results": {"notes": ["The VRh₃ in the mixture lies 9 meV per atom below a measured form, which is in space group Pm-3m (COD 1523066)."]}, "run_times": {"relaxation_and_ground_state": ["The learned potential PET-OMat, first guess at the structure, which DFT may not use (4 atoms): 9 s on 4 vCPUs (AMD EPYC).", "r²SCAN single point (4 atoms, 180 k-points, spin-polarised): 10 s on 4 vCPUs (AMD EPYC).", "r²SCAN relaxation (4 atoms, 686 k-points, spin-polarised, 5 steps): 14 s on 4 vCPUs (AMD EPYC).", "r²SCAN relaxation, 2 runs (spin-polarised, 4 steps): 11 s (8 atoms, 384 k-points) and 16 s (4 atoms, 3,744 k-points) on 16 vCPUs (AMD EPYC).", "r²SCAN single point, 14 runs: from 6 s (4 atoms, 784 k-points, light settings) to 56 s (8 atoms, 432 k-points, spin-polarised, light settings) on 4 vCPUs (AMD EPYC), summing to 4.1 min.", "r²SCAN single point with band energies (4 atoms, 3,744 k-points, bands at 356 k-points, spin-polarised): 11 s on 16 vCPUs (AMD EPYC).", "Together these used 29 vCPU-minutes."]}}